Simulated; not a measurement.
{"formula": "K3Tl5Br8", "space_group": "R-3m", "property": "spin–orbit splittings at the band edges", "method": {"name": "r²SCAN with spin–orbit coupling", "program": "dft", "known_error": "In our tests on 11 semiconductors with no atom heavier than tellurium, r²SCAN's split-off energies were typically 5% under the measured ones (in Carrier and Wei, arXiv:cond-mat/0403409), while its gaps are usually too narrow, and its spin splittings have had only one test against measurement (Sakano et al., arXiv:1205.3005)."}, "notes": ["The bands, and so the gap, were made self-consistent with spin–orbit coupling, with no atom moved.", "The crystal has an inversion, which with time reversal keeps every level twofold, so no band's spins are split.", "The remaining notes are on the crystal's structure and ground state.", "Without spin–orbit coupling, the gap in r²SCAN+rVV10 of a halide of Tl or Pb is typically about 10% too narrow.", "With spin–orbit coupling a gap in r²SCAN+rVV10 is usually too narrow, so it needn't be nearer the real one than the gap without."], "structure": {"cell": {"a": 9.285, "c": 22.937}, "sites": [["K", "9d", 0.5, 0, 0.5], ["Tl", "3a", 0, 0, 0], ["Tl", "3b", 0, 0, 0.5], ["Tl", "9e", 0.5, 0, 0], ["Br", "6c", 0, 0, 0.2478], ["Br", "18h", 0.165, 0.835, 0.085]], "relaxed_in": "r²SCAN+rVV10", "starting_structure": "a calculated one from the Alexandria database"}, "values": {"r²SCAN_gap_without_the_coupling_eV": 2.88, "r²SCAN_gap_with_the_coupling_eV": 2.34, "valence_top_at": "Γ", "conduction_bottom_at": "Γ", "valence_spin_splitting_meV": 0, "valence_spin_splitting_coefficient_α_eV_Å": 0, "conduction_spin_splitting_meV": 0, "conduction_spin_splitting_coefficient_α_eV_Å": 0}, "ground_state": {"method": "r²SCAN+rVV10", "program": "dft", "energy_above_hull_meV_per_atom": 23, "magnetic_order": "none"}, "notes_on_the_results": {"notes": ["Without the coupling, the conduction edge at Γ has three levels within 14 meV. With it, the second pair of levels there lies 484 meV higher than the first, and the third 487 meV higher. The closest fit to one threefold level has a split-off energy of 485 meV. That doesn't count as a value, since without the coupling another level lies 434 meV higher, and the coupling here may be strong enough to mingle the two.", "Without the coupling, the valence edge isn't a threefold level that lies clear of the other bands, so it gets no split-off energy."]}, "run_times": {"this_property": ["r²SCAN single point, 2 runs (16 atoms): 10 s (16 k-points) and 17 s (4×4×4 k-mesh) on 4 vCPUs (Intel Xeon).", "r²SCAN single point with band energies (16 atoms, 16 k-points, bands at 30 k-points): 6 s on 16 vCPUs (AMD EPYC).", "r²SCAN single point with band energies (16 atoms, 16 k-points, bands at 7 k-points): 13 s on 4 vCPUs (Intel Xeon).", "r²SCAN+SOC single point with band energies (16 atoms, 16 k-points, with a search for the band edges over many further k-points): 19 s on 16 vCPUs (Intel Xeon).", "Together these used 9.3 vCPU-minutes."]}}